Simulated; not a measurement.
{"material": "amorphous SiO₂/largely crystalline HfO₂ with an oxide layer of 75% P and 25% Y", "family": "dipole layers between amorphous silica and largely crystalline hafnia", "design": {"dopant": "P", "codopant": "Y", "share": 25}, "added_cations_1e14_per_cm2": {"P": 5.44, "Y": 1.81}, "method": "Learned potentials made this structure. NEP89 quenched the two films, and PET-MAD relaxed them, and then, with every mass set to 25 u, melted the middle of the stack at 5000 K, held it at 3200 K for 4.5 ps, cooled it to 1400 K in 9 ps and then to 100 K, and relaxed it. r²SCAN at 500 eV (PAW, Γ point, dipole correction) then relaxed it for up to 12 steps, towards 0.12 eV/Å. Atoms tagged 0 stayed where the potentials put them, and those tagged 2 moved as one body. The undoped stacks' and crystalline oxides' values were calculated beforehand in the DFT code, with the same PAW files. A threshold shift is the vacuum step of a blank, which is the same stack with a layer of HfO₂, less this stack's. Each film's order is measured by the strongest Bragg peak of its outermost 12 cations, which is 1 in a perfect crystal. With only that many atoms, even a glass has a sizeable peak by chance. They are mostly atoms that are held during the melt, so either film can be less ordered nearer the layer. A cell counts only if a chain of bonds to oxygen joins the silica to the hafnia. By our own rule, a bond is within 1.25 times the sum of two covalent radii, or 3.1 Å for Ag, Cd, Hg, Tl, Pb, Bi and Po. This test wasn't applied to the blank's cells, or to those of the check against measurements. In trials with P alone, no chain of bonds joined the silica to the hafnia in 3 of 16 cells. The shift of such a cell is that of two separate faces with the oxide between them, and not of a bonded gate stack.", "check_against_measurements": "This method missed its check: for six elements, differences between mean shifts were 0.32 V off, where 0.25 was allowed and predicting no change gives 0.44. That supports a large change's direction, and not its size. The other quantities are unchecked. No measured shift was compared for P. Measured with Y alone, in other stacks: −0.14 V for 0.1 nm of its oxide, and −0.22 V for 0.7 nm (Zheng et al., IEEE Transactions on Electron Devices, 2022).", "limits": "There is no silicon channel, gate metal or fixed charge, and the layer was put at the interface by hand. The potentials have no explicit long-range electrostatics. PET-MAD's energies favour large dipoles more than r²SCAN's do, so it probably exaggerates differences between layers. The slab's free faces can set its gap. The melt's height is fixed by an assumed volume for each oxide, which the added thickness mostly repeats.", "zero_of_the_shifts": "The blank only adds HfO₂ to HfO₂, which should shift nothing, yet its vacuum step lies 0.26 ± 0.05 V from that of the stack with no layer, for an unknown cause. So the zero of these shifts is unsure by about that much, and those from the blank were mostly more negative than the measured ones.", "threshold_shift_of_all_cells_V": {"mean": -0.42, "standard_error": 0.111, "cells": 114, "mean_from_the_stack_with_no_layer": -0.139}, "r2SCAN": {"vacuum_step_hafnia_less_silica_eV": 1.43, "slab_gap_eV": 2.701, "highest_filled_state_shares": {"O": 0.95, "Si": 0.0, "Hf": 0.05, "P": 0.0, "Y": 0.0}, "lowest_empty_state_shares": {"O": 0.67, "Si": 0.32, "Hf": 0.0, "P": 0.0, "Y": 0.0}, "threshold_shift_V": -2.706, "largest_force_left_eV_per_angstrom": 1.012, "dopants": {"P": {"effective_coordination_number": 3.78, "oxygen_bond_angstrom": 1.537, "share_of_its_oxygens_on_Si": 0.19, "share_of_its_oxygens_on_Hf": 0.38}, "Y": {"effective_coordination_number": 5.84, "oxygen_bond_angstrom": 2.298, "share_of_its_oxygens_on_Si": 0.23, "share_of_its_oxygens_on_Hf": 0.46}}, "strongest_Bragg_peak_of_the_outermost": {"Hf": 1.0, "Si": 0.66}, "fewest_bonds_to_cut_to_part_the_films": 7, "Si_O_Si_bridges": 44, "oxygens_on_one_Si": 7, "O_O_bonds": 0}, "structure_from_the_learned_potentials": {"cell_angstrom": [10.5, 10.5, 30.0], "elements": "O O O O O O Si O Si Si Si O O O O O Si Si Si O O O O O O Si Si Si O O O Si O O O O Si O O O O Si O O O O Si Si O O Si Si O O Si O O O O O Si Si Si Si O O O Si O O O Si O O Hf O O Hf Hf Hf O O O Hf O O O O Hf O O O Hf O O Hf O O O O Hf O Hf O O Hf O O O O O O Hf Hf Hf O Hf Hf O O O Hf Hf O Hf O O O Hf O Hf O O O O O O O O Hf Hf O O Hf P P O O O Y O P O P O O O O O O O P O O O P O O Y O", "tags": "01000110010010111010110110011101111010000110111101110000110000011010101022221112112112212212212122211122122221112211111112221112121121212122221111111111111111111111111111", "positions_angstrom": [[2.609, 7.785, 8.18], [5.762, 5.841, 11.466], [5.663, 5.964, 8.397], [4.306, 8.141, 6.232], [8.296, 1.01, 6.069], [7.777, 7.164, 12.338], [8.037, 0.443, 11.203], [8.242, 5.737, 7.392], [5.286, 4.387, 8.331], [8.873, 3.343, 11.155], [10.488, 8.053, 6.346], [6.395, 3.799, 7.322], [2.447, 1.702, 11.703], [2.153, 3.563, 5.612], [4.992, 3.968, 9.889], [1.282, 9.791, 9.32], [1.215, 2.59, 11.277], [8.825, 5.439, 5.906], [1.286, 8.188, 8.993], [3.838, 4.085, 7.669], [4.613, 0.982, 10.259], [3.183, 5.915, 10.684], [0.274, 1.742, 5.902], [8.073, 0.105, 12.713], [5.623, 8.284, 13.28], [6.728, 1.001, 6.399], [0.624, 3.317, 6.146], [4.102, 8.744, 13.243], [7.695, 6.642, 9.754], [9.518, 10.472, 10.6], [6.477, 1.127, 8.027], [5.708, 0.269, 9.219], [10.271, 2.836, 11.983], [3.166, 7.81, 12.331], [2.802, 3.064, 14.237], [6.797, 8.0, 7.416], [0.401, 3.458, 9.214], [1.538, 8.068, 5.828], [9.853, 0.628, 8.097], [2.889, 5.972, 6.157], [6.051, 10.086, 5.975], [2.155, 6.85, 11.551], [1.467, 3.935, 10.355], [4.785, 4.361, 5.252], [3.963, 10.182, 12.521], [0.733, 1.826, 9.772], [3.98, 1.07, 11.765], [0.06, 0.306, 9.466], [9.567, 6.902, 5.608], [6.887, 10.276, 10.223], [7.064, 7.663, 13.724], [7.363, 6.077, 11.256], [9.976, 4.324, 5.576], [4.895, 9.647, 8.297], [7.15, 6.618, 8.21], [6.222, 2.207, 5.415], [9.402, 3.74, 9.644], [1.185, 7.469, 10.414], [7.487, 4.775, 5.143], [0.604, 3.731, 7.701], [3.409, 4.463, 6.135], [5.507, 8.925, 6.978], [6.265, 3.812, 5.701], [4.466, 5.007, 11.049], [1.066, 6.307, 12.684], [0.049, 7.833, 7.998], [7.912, 2.08, 10.976], [2.859, 7.511, 6.597], [8.129, 4.671, 11.632], [9.984, 9.557, 5.997], [8.108, 8.67, 14.406], [9.77, 0.587, 6.49], [8.926, 3.624, 22.843], [1.934, 8.875, 22.85], [7.177, 10.289, 23.328], [3.677, 1.229, 24.857], [8.018, 2.112, 19.978], [5.445, 9.27, 20.676], [1.809, 0.685, 20.439], [5.428, 2.376, 24.431], [2.166, 8.367, 16.834], [5.665, 4.81, 18.962], [3.682, 8.92, 24.808], [8.575, 1.213, 18.38], [3.5, 8.749, 14.764], [1.93, 6.153, 23.04], [7.18, 6.48, 24.852], [1.559, 10.454, 18.7], [7.178, 5.038, 23.327], [1.929, 3.625, 22.846], [0.612, 3.299, 15.403], [5.432, 3.622, 22.844], [3.678, 10.288, 23.331], [7.23, 6.552, 17.547], [8.928, 8.873, 22.846], [8.403, 7.603, 16.195], [0.18, 6.479, 24.854], [5.427, 0.901, 23.042], [7.179, 1.23, 24.853], [0.176, 10.283, 21.268], [10.347, 6.193, 19.28], [1.492, 5.139, 18.998], [8.928, 2.376, 24.428], [3.68, 3.671, 24.802], [5.707, 7.421, 20.267], [1.931, 7.624, 24.432], [1.929, 0.903, 23.042], [0.178, 1.231, 24.855], [3.681, 6.478, 24.853], [0.362, 2.45, 20.62], [9.962, 7.107, 17.514], [3.694, 4.56, 21.151], [0.179, 10.29, 23.331], [3.679, 5.038, 23.326], [9.173, 9.024, 20.72], [7.282, 9.897, 21.196], [5.401, 3.663, 20.544], [1.846, 3.961, 20.498], [7.164, 4.657, 21.179], [0.412, 8.101, 19.724], [8.851, 4.806, 19.199], [5.43, 7.625, 24.428], [1.929, 2.376, 24.43], [0.178, 8.921, 24.806], [7.055, 6.149, 19.495], [3.616, 10.272, 21.099], [0.132, 5.023, 21.203], [8.929, 0.9, 23.04], [0.453, 8.98, 17.858], [5.427, 8.873, 22.843], [3.965, 1.94, 17.877], [8.632, 7.172, 20.319], [5.43, 6.15, 23.038], [2.646, 2.356, 19.514], [7.176, 8.922, 24.803], [5.188, 2.054, 19.5], [7.179, 3.673, 24.804], [9.213, 9.941, 18.893], [0.176, 3.672, 24.801], [0.179, 5.04, 23.328], [8.93, 7.625, 24.431], [8.93, 6.152, 23.04], [9.685, 9.372, 16.323], [9.095, 3.562, 20.755], [2.951, 7.656, 15.76], [0.627, 7.165, 13.99], [0.604, 8.626, 13.624], [8.751, 4.193, 15.988], [1.185, 1.094, 14.284], [9.604, 10.317, 14.281], [4.733, 2.069, 12.853], [4.195, 3.365, 13.568], [5.928, 9.788, 18.818], [9.56, 2.961, 15.916], [1.925, 6.808, 14.888], [4.707, 0.221, 16.913], [2.377, 1.8, 16.422], [3.775, 4.221, 12.323], [6.947, 6.562, 14.913], [4.03, 6.718, 16.196], [9.834, 2.328, 17.338], [1.722, 2.193, 15.143], [5.188, 4.058, 14.393], [9.077, 1.839, 15.019], [9.924, 6.642, 14.7], [6.066, 10.144, 17.327], [7.042, 0.872, 17.235], [4.615, 3.415, 16.956], [5.719, 5.208, 16.458], [6.657, 8.991, 16.564]]}, "structure_after_r2SCAN": {"cell_angstrom": [10.5, 10.5, 30.0], "elements": "O O O O O O Si O Si Si Si O O O O O Si Si Si O O O O O O Si Si Si O O O Si O O O O Si O O O O Si O O O O Si Si O O Si Si O O Si O O O O O Si Si Si Si O O O Si O O O Si O O Hf O O Hf Hf Hf O O O Hf O O O O Hf O O O Hf O O Hf O O O O Hf O Hf O O Hf O O O O O O Hf Hf Hf O Hf Hf O O O Hf Hf O Hf O O O Hf O Hf O O O O O O O O Hf Hf O O Hf P P O O O Y O P O P O O O O O O O P O O O P O O Y O", "tags": "01000110010010111010110110011101111010000110111101110000110000011010101022221112112112212212212122211122122221112211111112221112121121212122221111111111111111111111111111", "positions_angstrom": [[2.609, 7.785, 8.18], [5.865, 5.78, 11.464], [5.663, 5.964, 8.397], [4.306, 8.141, 6.232], [8.296, 1.01, 6.069], [7.992, 7.155, 12.19], [8.088, 0.393, 11.208], [8.242, 5.737, 7.392], [5.286, 4.387, 8.331], [8.948, 3.289, 11.17], [10.488, 8.053, 6.346], [6.395, 3.799, 7.322], [2.489, 1.604, 11.693], [2.153, 3.563, 5.612], [5.097, 3.911, 9.868], [1.304, 9.788, 9.266], [1.302, 2.55, 11.279], [8.825, 5.439, 5.906], [1.297, 8.182, 9.001], [3.838, 4.085, 7.669], [4.667, 1.002, 10.26], [3.338, 5.875, 10.511], [0.274, 1.742, 5.902], [8.133, 0.084, 12.717], [5.945, 8.285, 13.193], [6.728, 1.001, 6.399], [0.624, 3.317, 6.146], [4.405, 8.676, 13.143], [7.738, 6.587, 9.715], [9.568, 10.406, 10.588], [6.477, 1.127, 8.027], [5.733, 0.259, 9.234], [10.359, 2.787, 11.977], [3.513, 7.736, 12.17], [2.804, 3.191, 14.224], [6.797, 8.0, 7.416], [0.462, 3.428, 9.224], [1.538, 8.068, 5.828], [9.853, 0.628, 8.097], [2.889, 5.972, 6.157], [6.051, 10.086, 5.975], [2.404, 6.829, 11.46], [1.566, 3.88, 10.335], [4.785, 4.361, 5.252], [4.168, 10.126, 12.463], [0.777, 1.793, 9.751], [4.052, 1.043, 11.79], [0.081, 0.291, 9.456], [9.567, 6.902, 5.608], [6.934, 10.252, 10.2], [7.377, 7.619, 13.642], [7.461, 6.024, 11.233], [9.976, 4.324, 5.576], [4.895, 9.647, 8.297], [7.15, 6.618, 8.21], [6.222, 2.207, 5.415], [9.477, 3.726, 9.664], [1.324, 7.474, 10.424], [7.487, 4.775, 5.143], [0.604, 3.731, 7.701], [3.409, 4.463, 6.135], [5.507, 8.925, 6.978], [6.265, 3.812, 5.701], [4.568, 4.959, 11.022], [1.428, 6.19, 12.613], [0.049, 7.833, 7.998], [8.0, 2.027, 10.934], [2.859, 7.511, 6.597], [8.194, 4.612, 11.63], [9.984, 9.557, 5.997], [8.516, 8.561, 14.247], [9.77, 0.587, 6.49], [9.744, 3.614, 22.555], [2.751, 8.864, 22.562], [7.994, 10.278, 23.04], [4.494, 1.218, 24.569], [8.43, 2.217, 20.218], [6.161, 9.196, 20.429], [2.546, 0.678, 20.18], [6.246, 2.365, 24.143], [2.627, 8.257, 16.75], [6.521, 4.593, 18.709], [4.5, 8.91, 24.52], [8.22, 0.995, 18.58], [3.814, 8.638, 14.646], [2.747, 6.143, 22.752], [7.997, 6.469, 24.565], [2.24, 10.473, 18.441], [7.996, 5.028, 23.039], [2.747, 3.615, 22.558], [0.681, 3.146, 15.734], [6.249, 3.612, 22.556], [4.495, 10.277, 23.044], [7.871, 6.448, 17.351], [9.746, 8.862, 22.559], [8.961, 7.474, 16.014], [0.997, 6.469, 24.567], [6.244, 0.891, 22.755], [7.996, 1.22, 24.565], [0.94, 10.269, 20.993], [11.109, 6.181, 19.027], [2.295, 5.173, 18.748], [9.745, 2.366, 24.14], [4.497, 3.66, 24.514], [6.368, 7.375, 19.946], [2.748, 7.614, 24.145], [2.746, 0.892, 22.754], [0.995, 1.22, 24.567], [4.498, 6.467, 24.565], [1.203, 2.468, 20.311], [10.566, 7.124, 17.308], [4.599, 4.438, 20.839], [0.996, 10.279, 23.043], [4.496, 5.028, 23.039], [9.902, 9.018, 20.452], [8.004, 9.944, 20.85], [6.363, 3.415, 20.263], [2.718, 3.993, 20.243], [7.943, 4.704, 20.918], [1.07, 8.149, 19.443], [9.663, 4.764, 18.94], [6.247, 7.615, 24.141], [2.746, 2.365, 24.143], [0.995, 8.91, 24.518], [7.77, 6.09, 19.305], [4.406, 10.245, 20.77], [0.943, 5.036, 20.929], [9.746, 0.889, 22.752], [0.935, 9.089, 17.649], [6.244, 8.863, 22.556], [4.617, 1.804, 17.643], [9.336, 7.164, 20.044], [6.247, 6.14, 22.75], [3.596, 2.322, 19.359], [7.994, 8.911, 24.515], [6.269, 1.826, 18.953], [7.996, 3.662, 24.517], [9.76, 10.079, 18.701], [0.993, 3.662, 24.514], [0.996, 5.03, 23.04], [9.747, 7.615, 24.144], [9.747, 6.142, 22.753], [10.11, 9.285, 16.117], [9.935, 3.529, 20.484], [3.378, 7.521, 15.677], [1.022, 7.053, 13.921], [0.956, 8.505, 13.545], [8.695, 3.99, 15.945], [1.405, 1.086, 14.403], [9.851, 10.28, 14.189], [4.718, 2.058, 12.895], [4.21, 3.407, 13.55], [6.772, 9.79, 18.516], [9.532, 2.753, 16.007], [2.298, 6.688, 14.817], [5.081, -0.076, 16.796], [2.782, 1.903, 16.413], [3.789, 4.185, 12.237], [7.345, 6.434, 14.723], [4.478, 6.596, 16.04], [9.514, 2.092, 17.423], [1.876, 2.213, 15.269], [5.285, 4.128, 14.234], [9.282, 1.758, 14.905], [10.312, 6.463, 14.571], [6.513, 9.93, 16.958], [7.421, 0.614, 16.632], [5.252, 3.25, 16.707], [6.405, 5.035, 16.273], [6.928, 8.663, 16.293]]}, "notes_on_the_results": {"note": "This is one small cell. Its step scatters from cell to cell by 0.6 to 1.2 V, depending on the layer, so only the mean of many is a prediction. A state's shares are as the DFT code divides it among the atoms, and another division would give other shares. In 26 of the 114 cells in the mean, cutting 3 bonds or fewer would part the two films. The other 88 have a mean shift of −0.44 ± 0.13 V."}, "run_times": ["melt and quench of 2 cells with the learned potential PET-MAD, 64 runs (170 atoms): 2,610 to 5,539 s each on 4 vCPUs (AMD EPYC, Intel Xeon).", "r²SCAN relaxation, 128 runs (170 atoms): 126 to 662 s each on 16 vCPUs (AMD EPYC, Intel Xeon).", "HSE06 single point, 3 runs (170 atoms): 481 to 887 s each on 16 vCPUs (AMD EPYC, Intel Xeon)."]}